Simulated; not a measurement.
{"formula": "BaHgMnCl4", "space_group": "P2_1/m", "property": "orbital make-up of the electronic states", "method": {"name": "r²SCAN+U+rVV10 (U = 1.7 eV on Mn), with Löwdin's projections of the states", "program": "our DFT code", "known_error": "In our tests on eleven compounds of Cr to Ni, VASP's U, which acts on other orbitals than our DFT code's, gave the d states 1 to 9 points more of the valence edge, in one made the lowest empty state another band's, and moved the d states' centre up by up to 0.4 eV and the anion's p down by up to 0.6 in the five where those were compared, while another choice of orbitals often changes a share by 10 to 60% of itself."}, "notes": ["Our DFT code projects the states on free atoms' orbitals, made orthogonal by Löwdin's method, and our own script averages over energy, so counts and shares are approximate.", "A shell's centre is the mean energy of the middle 80% of its filled states, over all its element's atoms, and its marks are the means around their 10% and 90% points. Its count includes its share of the bonds, so a formally empty shell has one too.", "Energies are from the valence-band top, and states are counted down to −12 eV, or −17 for Ba 5p, Hg 5d and Cl 3p. A shell may have gaps between its marks, so its centre is a mean and needn't be a level. Weight in a distant band can pull a mark far out, and the centre too.", "The U lowers the filled states of the shell that it acts on and raises the empty ones, so these figures depend on its size.", "The shares of the highest filled and the lowest empty state are means over any states that are degenerate with them. Those within 0.3 eV can differ, since a flatter band nearby can outweigh that state.", "The empty d shell of Ba is projected on for the shares, and not for the counts.", "The d shell of Ba is wide enough to take in part of the neighbours' states, so its weight in the filled states can be too high.", "These states are calculated without spin–orbit coupling, which would split Ba 5p and Hg 5d.", "The remaining notes are on the crystal's structure and ground state.", "In our tests on five chlorides and bromides, the gap in r²SCAN with a U was up to 1.5 eV too narrow.", "r²SCAN+U+rVV10 can choose the wrong magnetic order, or give one to a crystal that really has none."], "caution": "Some of these results are doubtful; see the notes after them.", "structure": {"cell": {"a": 7.074, "b": 6.979, "c": 8.851, "beta": 107.87}, "sites": [["Ba", "2e", 0.2079, 0.25, 0.4615], ["Hg", "2e", 0.6432, 0.25, 0.9], ["Mn", "2e", 0.6304, 0.25, 0.2284], ["Cl", "2e", 0.2847, 0.25, 0.139], ["Cl", "2e", 0.6612, 0.25, 0.5222], ["Cl", "4f", 0.1379, 0.0081, 0.7357]], "relaxed_in": "r²SCAN+U+rVV10 (U = 1.7 eV on Mn)", "starting_structure": "a calculated one from the Alexandria database"}, "values": {"filled_shells": {"Ba 5p": {"electrons_per_atom": 6.0, "centre_eV": -11.86, "lower_mark_eV": -12.2, "upper_mark_eV": -11.7}, "Hg 5d": {"electrons_per_atom": 10.0, "centre_eV": -4.54, "lower_mark_eV": -4.8, "upper_mark_eV": -4.2}, "Mn 3d": {"electrons_per_atom": 5.2, "centre_eV": -3.18, "lower_mark_eV": -4.4, "upper_mark_eV": -1.1}, "Cl 3p": {"electrons_per_atom": 5.7, "centre_eV": -2.54, "lower_mark_eV": -4.0, "upper_mark_eV": -1.3}}, "shares_within_0.3_eV_of_the_valence_band_top_percent": {"Cl 3p": 32, "Mn 3d": 12, "Ba 5d": 1, "the rest": 55}, "shares_within_0.3_eV_of_the_conduction_band_bottom_percent": {"Mn 3d": 40, "Ba 5d": 12, "Cl 3p": 5, "the rest": 43}, "shares_of_the_highest_filled_state_percent": {"Cl 3p": 33, "Mn 3d": 12, "Ba 5d": 1, "the rest": 53}, "shares_of_the_lowest_empty_state_percent": {"Mn 3d": 25, "Cl 3p": 6, "Ba 5d": 4, "the rest": 64}}, "ground_state": {"method": "r²SCAN+U+rVV10", "program": "our DFT code", "energy_above_hull_meV_per_atom": 145, "magnetic_order": "antiferromagnetic"}, "notes_on_the_results": {"notes": ["The highest energy at which Ba 5p holds most of the states is −11.63 eV, and the next band begins 6.65 eV above that.", "The rest of the states lies in shells that aren't named, such as most elements' outer s, or in no orbital, as between the atoms. At the valence-band top and conduction-band bottom it is so large that the named shells are a poor description. Most metals' empty p shells aren't projected on, so their neighbours' counts and shares take in part of that weight.", "The remaining notes are on the crystal's structure and ground state.", "The crystal's relaxation moved far from the starting structure."]}, "run_times": {"this_property": ["Our DFT code, r²SCAN+U+rVV10 single point with density of states, 2 runs (28 atoms, 36 k-points, 324-point k-mesh for the density of states, spin-polarised): 4.5 to 5.9 min each on 16 vCPUs (Intel Xeon).", "Of these, the runs added for the analysis of the shells (methods run: r²SCAN+U+rVV10) used 71 vCPU-minutes.", "Of these, the runs added for the analysis of the band edges (methods run: r²SCAN+U+rVV10) used 95 vCPU-minutes.", "A calculation may also rest on runs that weren't added for it."]}}